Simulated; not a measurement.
{"formula": "Mg3Au2Ga2", "space_group": "Cmmm", "property": "plasma frequency and Fermi velocity", "method": {"name": "r²SCAN", "program": "The DFT code and BoltzTraP2 26.3.1", "known_error": "In our tests on 28 metals, its plasma frequencies missed the measured ones by 13% in the median and were mostly too high, most of all in the magnets Fe and FeSn, at 1.7 and 2.6 times the measured."}, "notes": ["BoltzTraP2 interpolated the bands from 1911 irreducible k-points. The sums over the Fermi surface are at 300 K, without spin–orbit coupling. The plasma frequency is Drude's, unscreened. All electrons are taken to have one mean free path λ, which isn't calculated. Correlations that make electrons heavier are left out."], "structure": {"cell": {"a": 3.969, "b": 20.03, "c": 3.145}, "sites": [["Mg", "2a", 0, 0, 0], ["Mg", "4i", 0, 0.147, 0], ["Au", "4j", 0, 0.4245, 0.5], ["Ga", "4j", 0, 0.2871, 0.5]], "relaxed_in": "r²SCAN", "starting_structure": "a calculated one from the Alexandria database"}, "values": {"plasma_frequency_eV": 7.66, "rms_fermi_velocity_1e5_m_per_s": 11.8, "resistivity_times_mean_free_path_1e-16_ohm_m2": 10.4, "lowest_plasma_frequency_eV": 7.42, "highest_plasma_frequency_eV": 8.02, "resistivity_times_mean_free_path_along_best_axis_1e-16_ohm_m2": 9.71, "resistivity_times_mean_free_path_along_worst_axis_1e-16_ohm_m2": 10.9}, "ground_state": {"method": "r²SCAN", "program": "dft", "energy_above_hull_meV_per_atom": 90, "magnetic_order": "none"}, "notes_on_the_results": {"notes": ["The plasma frequency is 8.02 eV along c, 7.53 along b and 7.42 along a, with a root mean square of 7.66. On their own k-mesh, these sums have 0.29 states per eV and atom at the Fermi level.", "The resistivity times λ is 9.71 × 10⁻¹⁶ Ω m² along c, 10.6 along a and 10.9 along b, with a harmonic mean of 10.4."]}, "run_times": {"this_property": ["r²SCAN single point with band energies (7 atoms, 336 k-points, bands at 125 k-points): 15 s on 4 vCPUs (AMD EPYC).", "r²SCAN single point with band energies, 6 runs (7 atoms, 336 k-points): from 7 s (bands at 306 k-points) to 21 s (bands at 1,911 k-points) on 16 vCPUs (AMD EPYC), summing to 75 s.", "BoltzTraP2, band interpolation and Boltzmann transport, 4 runs (7 atoms, 5 bands): from 14 s (306 irreducible k-points) to 36 s (1,911 irreducible k-points) on 4 vCPUs (AMD EPYC), summing to 81 s.", "Together these used 26 vCPU-minutes."]}}